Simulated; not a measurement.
{"formula": "TlCuMnS3", "space_group": "P2_1/m", "property": "electric field gradients and quadrupole couplings", "method": {"name": "r²SCAN", "program": "dft", "known_error": "In our tests on 74 crystals, none a known magnet or with a U, 83 quadrupole couplings lay typically 10% from the measured ones, but small ones can be far off, and in four salts with nearly degenerate d orbitals Fe's Mössbauer splittings were mostly 1.6 to 3 times too large."}, "notes": ["The gradients are for atoms at rest. Vzz is the tensor's principal value of largest size. A coupling is the size of eQVzz/h, for the isotope's tabulated quadrupole moment Q (Stone, IAEA, INDC(NDS)-0833, 2021). A site's number counts its element's sites in the structure's order.", "Spin–orbit coupling is left out, which can move the gradients at and beside Tl. In our tests it moved some heavy elements' by next to nothing, and Bi's in Bi₂Se₃ by over half.", "We haven't compared a gradient at Tl with measurement, so the known error doesn't cover it.", "The gradients are those of the magnetic state, whose order, uneven filling of the orbitals or slight distortion can give a site a gradient or an asymmetry that the structure's symmetry forbids. Where it makes a site's atoms differ, the largest is given. An NQR line leaves out the hyperfine field of that order, which would split it.", "The remaining notes are on the crystal's structure and ground state.", "Without a U, r²SCAN can turn an insulating sulfide or selenide with moments into a metal, as r²SCAN did GaV₄S₈ in our tests, though most such metals had no gap in HSE06 either.", "r²SCAN can give a metal moments that are too large, or that the real one lacks, and can choose the wrong order."], "caution": "Some of these results are doubtful; see the notes after them.", "structure": {"cell": {"a": 8.103, "b": 3.605, "c": 9.042, "beta": 112.25}, "sites": [["Tl", "2e", 0.272, 0.25, 0.2412], ["Cu", "2e", 0.4226, 0.25, 0.9016], ["Mn", "2e", 0.822, 0.25, 0.3521], ["S", "2e", 0.3727, 0.25, 0.6356], ["S", "2e", 0.7334, 0.25, 0.0665], ["S", "2e", 0.9719, 0.25, 0.6336]], "relaxed_in": "r²SCAN", "starting_structure": "a calculated one from the Alexandria database"}, "values": {"sites": {"Tl": {"Vzz_1e21_V_per_m2": -5.14, "asymmetry": 0.61}, "Cu": {"Vzz_1e21_V_per_m2": -2.47, "asymmetry": 0.88, "Vzz_axis": "towards a neighbouring S", "isotope": "63Cu", "quadrupole_coupling_size_MHz": 13.1, "highest_NQR_line_MHz": 7.36}, "Mn": {"Vzz_1e21_V_per_m2": -0.95, "asymmetry": 0.55, "isotope": "55Mn", "quadrupole_coupling_size_MHz": 7.6, "highest_NQR_line_MHz": 2.17}, "S1": {"Vzz_1e21_V_per_m2": -4.52, "asymmetry": 0.44, "isotope": "33S", "quadrupole_coupling_size_MHz": 7.58, "highest_NQR_line_MHz": 3.91}, "S2": {"Vzz_1e21_V_per_m2": -3.04, "asymmetry": 0.49, "isotope": "33S", "quadrupole_coupling_size_MHz": 5.1, "highest_NQR_line_MHz": 2.65}, "S3": {"Vzz_1e21_V_per_m2": -2.4, "asymmetry": 0.32, "isotope": "33S", "quadrupole_coupling_size_MHz": 4.03, "highest_NQR_line_MHz": 2.05}}}, "ground_state": {"method": "r²SCAN", "program": "dft", "energy_above_hull_meV_per_atom": 38, "magnetic_order": "ferromagnetic", "kind_of_order_is_decided_in_this_method": false}, "notes_on_the_results": {"notes": ["By Löwdin's projections, Cu's d orbitals hold 9.69 electrons, and dxy + dx²−y² − (dxz + dyz)/2 − dz² is −0.04, with z along the axis of Vzz. These counts move charge from anions to cations, so they compare only between sites with like neighbours, and to about 0.03 electron. A positive imbalance makes Vzz more positive, but uneven p orbitals, which aren't counted, often outweigh it.", "At Tl, Mn, S1, S2 and S3, a coarser mesh of k-points may change the gradient by up to a quarter, or by 0.04 × 10²¹ V/m² where it is small.", "Where the asymmetry is near 1, Vzz's sign and axis say little.", "The remaining notes are on the crystal's structure and ground state.", "The magnetic order is undecided, since the lowest states are too close to rank with confidence."]}, "run_times": {"this_property": ["r²SCAN single point with electric field gradients, 2 runs (12 atoms, spin-polarised): 44 s (378 k-points) and 2.8 min (756 k-points) on 16 vCPUs.", "r²SCAN single point (12 atoms, 384 k-points, spin-polarised): 33 s on 16 vCPUs (AMD EPYC).", "Together these used 65 vCPU-minutes."]}}